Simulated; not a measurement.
{"formula": "Sc2O2S", "space_group": "P6_3/mmc", "property": "vacancy", "of": {"defect": "O vacancy", "charge": 0}, "method": {"name": "r²SCAN supercell, relaxed in a fixed cell", "program": "dft", "known_error": "In 25 pure metals the vacancy's energy was 0.3 eV from the measured one on average and up to 1.1 eV off, and O's in twelve oxides 0.8 eV and up to 1.9; no alloy or metallic compound was checked, and of magnetic compounds only two oxides, whose O vacancies were 0.3 and 0.9 eV too high."}, "notes": ["It is in a supercell of 90 atoms that repeats every 10.6 Å.", "In the compound the chemical potential of O is at most its element's, and wherever it is lower, the vacancy costs less by as much.", "Only the neutral defect was calculated, though in a crystal with a gap a charged one may cost less.", "The remaining notes are on the crystal's structure and ground state.", "The gap in r²SCAN is typically 20 to 30% too narrow, by our tests."], "values": {"formation_energy_with_its_atom_put_in_its_element_eV": 6.24, "the_same_with_no_atom_moved_eV": 6.42, "element_as": "O₂ molecules", "change_of_net_moment_muB": 0.0}, "structure": {"cell": {"a": 3.528, "c": 12.543}, "sites": [["Sc", "4f", "1/3", "2/3", 0.1065], ["O", "4f", "1/3", "2/3", 0.5652], ["S", "2b", 0, 0, 0.25]], "relaxed_in": "r²SCAN", "starting_structure": "a measured one from the Crystallography Open Database"}, "ground_state": {"method": "r²SCAN", "program": "dft", "energy_above_hull_meV_per_atom": 0, "magnetic_order": "none"}, "notes_on_the_results": {"notes": ["Relaxing moves the nearest atoms: 4 Sc by 0.05 Å outwards.", "The crystal's gap in r²SCAN is 2.36 eV, and the vacancy leaves 2.0 electrons in it, about 1.6 eV above the valence band.", "A learned potential (PET-OMat) gave DFT its first guess, and found no other low minimum by pushing the atoms around this vacancy."]}, "run_times": {"this_property": ["The learned potential PET-OMat, relaxations of a supercell with a vacancy (89 atoms, 1 defect position): 27 s on 16 vCPUs (Intel Xeon).", "r²SCAN relaxation in a fixed cell, 2 runs (2×2×2 k-mesh): 19 s (90 atoms, 4 steps) and 22 s (89 atoms, 6 steps) on 16 vCPUs (AMD EPYC).", "r²SCAN single point, 4 runs (89 atoms): from 16 s (2×2×2 k-mesh) to 46 s (3×3×3 k-mesh) on 16 vCPUs (AMD EPYC), summing to 2.1 min.", "r²SCAN single point (10 atoms, 243 k-points): 6 s on 4 vCPUs (AMD EPYC).", "r²SCAN single point (10 atoms, 72 k-points): 5 s on 4 vCPUs (AMD EPYC).", "Together these used 52 vCPU-minutes.", "Its runs, timed or not, include those on the perfect crystal, but not any shared ones behind its element's energy."]}}